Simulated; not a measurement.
{"material": "amorphous SiO₂/largely crystalline HfO₂ with an oxide layer of Pb", "family": "dipole layers between amorphous silica and largely crystalline hafnia", "design": {"dopant": "Pb", "codopant": null, "share": 50}, "added_cations_1e14_per_cm2": {"Pb": 7.26}, "method": "Learned potentials made this structure. NEP89 quenched the two films, and PET-MAD relaxed them, and then, with every mass set to 25 u, melted the middle of the stack at 5000 K, held it at 3200 K for 4.5 ps, cooled it to 1400 K in 9 ps and then to 100 K, and relaxed it. r²SCAN at 500 eV (PAW, Γ point, dipole correction) then relaxed it for up to 12 steps, towards 0.12 eV/Å. Atoms tagged 0 stayed where the potentials put them, and those tagged 2 moved as one body. The undoped stacks' and crystalline oxides' values were calculated beforehand in the DFT code, with the same PAW files. A threshold shift is the vacuum step of a blank, which is the same stack with a layer of HfO₂, less this stack's.", "check_against_measurements": "This method missed its check: for six elements, differences between mean shifts were 0.32 V off, where 0.25 was allowed and predicting no change gives 0.44. That supports a large change's direction, and not its size. The other quantities are unchecked. No measured shift was compared for Pb.", "limits": "There is no silicon channel, gate metal or fixed charge, and the layer was put at the interface by hand. The potentials have no explicit long-range electrostatics. PET-MAD's energies favour large dipoles more than r²SCAN's do, so it probably exaggerates differences between layers. The slab's free faces can set its gap. The melt's height is fixed by an assumed volume for each oxide, which the added thickness mostly repeats.", "note": "This is one small glass. Its step scatters from glass to glass by 0.6 to 1.2 V, depending on the layer, so only the mean of many is a prediction. A state's shares are as the DFT code divides it among the atoms, and another division would give other shares.", "zero_of_the_shifts": "The blank only adds HfO₂ to HfO₂, which should shift nothing, yet its vacuum step lies 0.26 ± 0.05 V from that of the stack with no layer, for an unknown cause. So the zero of these shifts is unsure by about that much, and those from the blank were mostly more negative than the measured ones.", "threshold_shift_of_all_cells_V": {"mean": -0.876, "standard_error": 0.071, "cells": 128, "mean_from_the_stack_with_no_layer": -0.611}, "r2SCAN": {"vacuum_step_hafnia_less_silica_eV": -2.194, "slab_gap_eV": 3.07, "highest_filled_state_shares": {"Si": 0.04, "O": 0.77, "Hf": 0.0, "Pb": 0.19}, "lowest_empty_state_shares": {"Si": 0.01, "O": 0.39, "Hf": 0.17, "Pb": 0.43}, "threshold_shift_V": 0.589, "largest_force_left_eV_per_angstrom": 0.378, "dopants": {"Pb": {"effective_coordination_number": 3.42, "oxygen_bond_angstrom": 2.351, "share_of_its_oxygens_on_Si": 0.52, "share_of_its_oxygens_on_Hf": 0.57}}, "Si_O_Si_bridges": 41, "oxygens_on_one_Si": 14, "O_O_bonds": 0}, "structure_from_the_learned_potentials": {"cell_angstrom": [10.5, 10.5, 30.0], "elements": "Si Si O O Si O O Si O Si Si Si O O O O Si Si O O O O Si O O O O O Si O Si O O O O O Si O Si O Si O O O O O O O O O Si O Si Si Si Si O Si O O O O O Si Si O O O O O O Si O Hf O Hf O O O O O O O O O Hf O Hf Hf O O O O O O Hf Hf O Hf Hf O O O O O O Hf Hf O Hf Hf Hf O O Hf O Hf O O Hf O Hf O O Hf Hf O Hf O O O O O O Hf O O O O Hf O Hf O O Pb O O O O O Pb O Pb Pb Pb Pb Pb O Pb O", "tags": "0110000100011010001011010101101001010110101110000001011100011110110101012221211111212112122112121111211222211121222122222222121122211122112211111111111111111111", "positions_angstrom": [[4.136, 7.156, 6.489], [8.74, 9.777, 13.01], [5.274, 0.75, 11.231], [8.192, 3.64, 8.807], [0.783, 10.255, 6.141], [3.46, 0.611, 9.173], [5.888, 6.121, 8.707], [7.142, 8.933, 15.419], [10.328, 5.417, 8.085], [1.398, 2.364, 6.634], [1.23, 7.497, 6.06], [6.461, 5.509, 11.921], [8.945, 8.607, 11.928], [1.045, 3.868, 6.21], [3.661, 2.686, 10.713], [9.166, 0.664, 9.006], [3.33, 0.616, 7.565], [4.938, 7.411, 9.104], [5.157, 6.188, 12.672], [4.761, 0.127, 7.026], [6.806, 2.396, 12.915], [7.137, 4.914, 13.291], [5.347, 4.935, 7.685], [2.862, 0.367, 11.888], [4.253, 4.158, 8.594], [10.065, 0.193, 13.002], [7.31, 9.97, 7.242], [1.288, 6.414, 10.02], [8.919, 7.162, 11.183], [4.71, 5.647, 6.37], [8.555, 2.918, 10.208], [0.608, 2.029, 8.015], [0.932, 1.259, 5.505], [1.014, 0.164, 9.942], [3.703, 7.352, 8.047], [2.792, 7.184, 12.804], [5.804, 9.42, 7.31], [3.407, 5.192, 11.013], [3.6, 2.593, 16.762], [8.168, 1.87, 6.86], [0.114, 1.277, 9.357], [9.794, 10.191, 6.737], [7.484, 1.75, 10.495], [7.368, 10.459, 12.535], [8.529, 9.284, 14.589], [0.265, 6.257, 5.616], [1.03, 7.616, 7.689], [5.348, 8.243, 6.242], [2.071, 10.156, 7.159], [5.714, 8.797, 8.814], [7.937, 3.423, 7.233], [10.145, 2.518, 10.331], [8.584, 0.428, 7.484], [3.744, 1.038, 10.736], [4.316, 4.069, 10.25], [3.822, 6.584, 11.778], [6.418, 3.913, 7.057], [10.377, 4.962, 6.523], [2.784, 7.264, 5.632], [4.397, 7.544, 10.608], [9.818, 6.226, 12.09], [8.483, 3.892, 11.499], [9.129, 3.279, 14.08], [0.256, 6.779, 8.854], [6.692, 1.208, 11.792], [7.364, 6.603, 11.166], [2.973, 2.084, 6.936], [9.424, 7.399, 9.622], [0.846, 8.879, 5.29], [3.537, 3.191, 18.318], [8.918, 4.305, 6.278], [7.979, 3.54, 13.028], [3.533, 0.34, 24.646], [10.153, 7.338, 23.183], [6.019, 2.088, 22.883], [8.991, 5.479, 20.57], [6.017, 5.587, 22.89], [4.96, 7.384, 21.061], [9.58, 1.453, 16.112], [2.562, 8.461, 18.665], [5.785, 8.933, 18.667], [1.994, 2.175, 20.378], [0.768, 9.086, 22.891], [10.068, 3.882, 20.952], [0.766, 5.588, 22.896], [7.66, 7.386, 18.26], [8.97, 9.003, 18.519], [2.24, 2.089, 24.275], [4.234, 7.64, 17.881], [8.782, 3.837, 24.651], [8.743, 2.093, 22.687], [7.508, 10.493, 20.709], [7.241, 4.411, 20.441], [3.496, 2.095, 22.691], [0.829, 9.496, 16.249], [10.153, 3.838, 23.18], [3.881, 2.009, 20.169], [8.642, 2.111, 19.204], [0.187, 2.065, 19.737], [7.293, 2.172, 20.537], [6.018, 9.087, 22.888], [4.105, 9.518, 16.775], [5.964, 1.749, 19.178], [3.494, 9.086, 22.694], [3.531, 3.837, 24.649], [8.74, 5.587, 22.695], [2.239, 5.586, 24.28], [2.218, 10.257, 17.552], [7.524, 7.736, 20.386], [9.156, 9.184, 20.55], [2.239, 9.086, 24.278], [9.665, 10.199, 16.917], [8.782, 0.34, 24.642], [8.78, 7.338, 24.653], [7.488, 9.086, 24.276], [0.439, 0.428, 18.399], [10.156, 0.338, 23.174], [6.341, 3.836, 24.701], [3.49, 5.587, 22.693], [7.49, 2.089, 24.272], [3.53, 7.337, 24.648], [4.906, 0.338, 23.177], [6.343, 0.34, 24.701], [1.09, 3.836, 24.707], [5.338, 5.53, 20.226], [7.488, 5.586, 24.278], [0.321, 3.327, 18.161], [5.49, 0.375, 17.599], [1.093, 0.339, 24.701], [1.09, 7.34, 24.711], [6.34, 7.338, 24.703], [4.796, 3.726, 20.965], [3.578, 6.047, 19.282], [7.492, 7.604, 16.308], [4.902, 3.837, 23.176], [8.742, 9.084, 22.693], [5.928, 6.267, 18.419], [5.064, 1.938, 16.466], [0.768, 2.09, 22.888], [4.903, 7.336, 23.177], [3.724, 0.562, 18.738], [5.97, 9.192, 20.65], [10.074, 7.338, 21.014], [4.836, 0.31, 21.108], [3.687, 8.869, 14.374], [7.163, 10.166, 16.559], [3.312, 3.94, 15.883], [2.469, 1.465, 16.474], [3.875, 6.894, 16.129], [10.188, 0.322, 21.023], [8.85, 3.324, 17.082], [5.81, 4.392, 10.885], [5.081, 5.278, 15.202], [2.325, 7.498, 20.735], [0.395, 1.887, 14.228], [0.883, 4.882, 11.542], [1.255, 9.34, 11.613], [5.864, 8.727, 14.522], [1.983, 4.856, 17.742], [8.931, 5.952, 18.636]]}, "structure_after_r2SCAN": {"cell_angstrom": [10.5, 10.5, 30.0], "elements": "Si Si O O Si O O Si O Si Si Si O O O O Si Si O O O O Si O O O O O Si O Si O O O O O Si O Si O Si O O O O O O O O O Si O Si Si Si Si O Si O O O O O Si Si O O O O O O Si O Hf O Hf O O O O O O O O O Hf O Hf Hf O O O O O O Hf Hf O Hf Hf O O O O O O Hf Hf O Hf Hf Hf O O Hf O Hf O O Hf O Hf O O Hf Hf O Hf O O O O O O Hf O O O O Hf O Hf O O Pb O O O O O Pb O Pb Pb Pb Pb Pb O Pb O", "tags": "0110000100011010001011010101101001010110101110000001011100011110110101012221211111212112122112121111211222211121222122222222121122211122112211111111111111111111", "positions_angstrom": [[4.136, 7.156, 6.489], [8.614, 9.714, 12.857], [5.296, 0.807, 11.308], [8.192, 3.64, 8.807], [0.783, 10.255, 6.141], [3.46, 0.611, 9.173], [5.888, 6.121, 8.707], [6.701, 8.708, 14.899], [10.328, 5.417, 8.085], [1.398, 2.364, 6.634], [1.23, 7.497, 6.06], [6.298, 5.603, 11.861], [8.463, 8.858, 11.503], [1.045, 3.868, 6.21], [3.625, 2.627, 10.741], [9.166, 0.664, 9.006], [3.33, 0.616, 7.565], [4.938, 7.411, 9.104], [4.93, 6.156, 12.603], [4.761, 0.127, 7.026], [6.67, 2.654, 12.907], [7.061, 5.142, 13.234], [5.347, 4.935, 7.685], [2.915, 0.142, 11.813], [4.253, 4.158, 8.594], [10.099, -0.184, 12.956], [7.31, 9.97, 7.242], [1.21, 6.527, 10.101], [8.68, 7.328, 11.0], [4.71, 5.647, 6.37], [8.551, 3.031, 10.247], [0.608, 2.029, 8.015], [0.932, 1.259, 5.505], [1.044, 0.395, 10.05], [3.703, 7.352, 8.047], [2.479, 7.046, 12.581], [5.804, 9.42, 7.31], [3.261, 5.12, 10.9], [3.022, 2.083, 16.126], [8.168, 1.87, 6.86], [0.07, 1.377, 9.375], [9.794, 10.191, 6.737], [7.504, 1.856, 10.577], [7.454, 10.813, 12.771], [8.268, 8.92, 14.307], [0.265, 6.257, 5.616], [1.03, 7.616, 7.689], [5.348, 8.243, 6.242], [2.071, 10.156, 7.159], [5.714, 8.797, 8.814], [7.937, 3.423, 7.233], [10.116, 2.61, 10.349], [8.584, 0.428, 7.484], [3.761, 0.982, 10.734], [4.244, 4.015, 10.23], [3.636, 6.517, 11.642], [6.418, 3.913, 7.057], [10.377, 4.962, 6.523], [2.784, 7.264, 5.632], [4.309, 7.528, 10.577], [9.607, 6.657, 12.1], [8.484, 4.046, 11.516], [8.994, 3.46, 14.126], [0.256, 6.779, 8.854], [6.67, 1.38, 11.869], [7.169, 6.66, 11.024], [2.973, 2.084, 6.936], [9.343, 7.401, 9.494], [0.846, 8.879, 5.29], [2.993, 2.716, 17.661], [8.918, 4.305, 6.278], [7.888, 3.758, 13.025], [3.004, -0.083, 24.042], [9.624, 6.914, 22.579], [5.49, 1.665, 22.278], [8.472, 5.064, 19.955], [5.488, 5.164, 22.286], [4.448, 6.968, 20.463], [9.202, 1.064, 15.537], [2.076, 7.958, 18.097], [5.319, 8.527, 18.099], [1.469, 1.88, 19.808], [0.239, 8.663, 22.286], [9.56, 3.492, 20.351], [0.236, 5.165, 22.292], [7.153, 6.994, 17.674], [8.49, 8.583, 17.921], [1.711, 1.665, 23.67], [3.786, 7.16, 17.322], [8.253, 3.413, 24.047], [8.213, 1.67, 22.083], [7.004, 10.065, 20.134], [6.731, 3.978, 19.87], [2.966, 1.672, 22.086], [0.34, 8.972, 15.736], [9.624, 3.415, 22.576], [3.33, 1.59, 19.559], [8.153, 1.671, 18.698], [-0.303, 1.652, 19.072], [6.776, 1.743, 19.965], [5.489, 8.664, 22.283], [3.645, 9.022, 16.227], [5.451, 1.333, 18.577], [2.965, 8.663, 22.09], [3.002, 3.414, 24.045], [8.211, 5.164, 22.09], [1.71, 5.163, 23.675], [1.721, 9.702, 16.991], [7.028, 7.305, 19.79], [8.662, 8.777, 19.945], [1.71, 8.663, 23.674], [9.199, 9.789, 16.316], [8.253, -0.083, 24.037], [8.251, 6.914, 24.049], [6.959, 8.663, 23.671], [0.001, -0.001, 17.83], [9.627, -0.085, 22.57], [5.811, 3.413, 24.096], [2.961, 5.164, 22.089], [6.961, 1.665, 23.667], [3.001, 6.914, 24.044], [4.377, -0.085, 22.572], [5.814, -0.084, 24.096], [0.561, 3.413, 24.102], [4.853, 5.093, 19.673], [6.959, 5.163, 23.674], [-0.189, 2.908, 17.5], [4.99, -0.034, 17.066], [0.564, -0.084, 24.097], [0.561, 6.916, 24.106], [5.811, 6.915, 24.099], [4.281, 3.283, 20.371], [3.091, 5.551, 18.732], [6.736, 7.31, 15.747], [4.373, 3.414, 22.571], [8.213, 8.661, 22.088], [5.458, 5.841, 17.89], [4.481, 1.419, 15.823], [0.239, 1.666, 22.283], [4.374, 6.912, 22.573], [3.183, 0.134, 18.143], [5.47, 8.771, 20.073], [9.56, 6.913, 20.412], [4.321, -0.11, 20.499], [3.407, 9.118, 13.73], [6.739, 9.886, 16.081], [2.684, 3.398, 15.218], [1.915, 0.922, 15.811], [3.419, 6.203, 15.728], [9.704, -0.112, 20.425], [8.325, 2.956, 16.398], [5.718, 4.401, 10.882], [4.608, 4.674, 14.775], [1.812, 6.971, 20.149], [0.293, 1.726, 13.996], [0.751, 5.296, 11.895], [1.064, 9.214, 11.31], [5.571, 8.836, 13.806], [1.501, 4.464, 17.097], [8.407, 5.534, 18.016]]}, "run_times": ["melt and quench of 2 cells with the learned potential PET-MAD, 64 runs (160 atoms): 1,930 to 5,071 s each on 4 vCPUs (AMD EPYC, Intel Xeon).", "r²SCAN relaxation, 128 runs (160 atoms): 90 to 915 s each on 16 vCPUs (AMD EPYC, Intel Xeon).", "HSE06 single point, 4 runs (160 atoms): 415 to 471 s each on 16 vCPUs (AMD EPYC)."]}